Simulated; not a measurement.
{"material": "amorphous SiO₂/largely crystalline HfO₂ with an oxide layer of 50% Ag and 50% Ge", "family": "dipole layers between amorphous silica and largely crystalline hafnia", "design": {"dopant": "Ag", "codopant": "Ge", "share": 50}, "added_cations_1e14_per_cm2": {"Ag": 3.63, "Ge": 3.63}, "method": "Learned potentials made this structure. NEP89 quenched the two films, and PET-MAD relaxed them, and then, with every mass set to 25 u, melted the middle of the stack at 5000 K, held it at 3200 K for 4.5 ps, cooled it to 1400 K in 9 ps and then to 100 K, and relaxed it. r²SCAN at 500 eV (PAW, Γ point, dipole correction) then relaxed it for up to 12 steps, towards 0.12 eV/Å. Atoms tagged 0 stayed where the potentials put them, and those tagged 2 moved as one body. The undoped stacks' and crystalline oxides' values were calculated beforehand in the DFT code, with the same PAW files. A threshold shift is the vacuum step of a blank, which is the same stack with a layer of HfO₂, less this stack's.", "check_against_measurements": "This method missed its check: for six elements, differences between mean shifts were 0.32 V off, where 0.25 was allowed and predicting no change gives 0.44. That supports a large change's direction, and not its size. The other quantities are unchecked. No measured shift was compared for Ag. No measured shift was compared for Ge.", "limits": "There is no silicon channel, gate metal or fixed charge, and the layer was put at the interface by hand. The potentials have no explicit long-range electrostatics. PET-MAD's energies favour large dipoles more than r²SCAN's do, so it probably exaggerates differences between layers. The slab's free faces can set its gap. The melt's height is fixed by an assumed volume for each oxide, which the added thickness mostly repeats.", "note": "This is one small glass. Its step scatters from glass to glass by 0.6 to 1.2 V, depending on the layer, so only the mean of many is a prediction. A state's shares are as the DFT code divides it among the atoms, and another division would give other shares.", "zero_of_the_shifts": "The blank only adds HfO₂ to HfO₂, which should shift nothing, yet its vacuum step lies 0.26 ± 0.05 V from that of the stack with no layer, for an unknown cause. So the zero of these shifts is unsure by about that much, and those from the blank were mostly more negative than the measured ones.", "threshold_shift_of_all_cells_V": {"mean": -0.768, "standard_error": 0.079, "cells": 123, "mean_from_the_stack_with_no_layer": -0.512}, "r2SCAN": {"vacuum_step_hafnia_less_silica_eV": -0.801, "slab_gap_eV": 2.833, "highest_filled_state_shares": {"O": 0.37, "Si": 0.01, "Hf": 0.0, "Ag": 0.6, "Ge": 0.02}, "lowest_empty_state_shares": {"O": 0.51, "Si": 0.04, "Hf": 0.04, "Ag": 0.31, "Ge": 0.1}, "threshold_shift_V": -0.301, "largest_force_left_eV_per_angstrom": 0.373, "dopants": {"Ag": {"effective_coordination_number": 3.24, "oxygen_bond_angstrom": 2.32, "share_of_its_oxygens_on_Si": 0.31, "share_of_its_oxygens_on_Hf": 0.54}, "Ge": {"effective_coordination_number": 3.95, "oxygen_bond_angstrom": 1.755, "share_of_its_oxygens_on_Si": 0.43, "share_of_its_oxygens_on_Hf": 0.36}}, "Si_O_Si_bridges": 43, "oxygens_on_one_Si": 10, "O_O_bonds": 0}, "structure_from_the_learned_potentials": {"cell_angstrom": [10.5, 10.5, 29.0], "elements": "O Si O Si O O Si Si O Si O Si O O O O Si O O O O Si Si O O O Si O O O O O Si O O O O Si O O O O Si O O Si Si Si O O O Si O O Si O O O O O O Si Si O O O O O Si Si Si Si O O O O O Hf O Hf O Hf O O O O Hf O O O Hf O O O Hf Hf O O O O O Hf O O O Hf O O O O O Hf Hf Hf Hf Hf Hf O O Hf O O O O Hf Hf O Hf O O Hf O Hf O O O O Hf Hf Hf O O O O Ag Ag O O Ag O O Ge O O Ag Ge Ge O O O Ge O", "tags": "110001111000001110101000011001101010100010010100000011001001111111111100121211121111221212211211111221221222122112122122212212122222111122121211111111111111111111", "positions_angstrom": [[3.093, 7.124, 10.425], [7.047, 3.606, 10.848], [5.775, 4.204, 5.602], [0.482, 7.724, 6.246], [7.397, 4.171, 7.612], [2.894, 3.542, 9.978], [8.397, 0.424, 13.845], [4.478, 7.571, 13.925], [6.002, 4.013, 12.016], [7.151, 4.893, 6.165], [1.87, 5.605, 8.481], [2.647, 4.184, 8.491], [4.549, 8.046, 6.503], [10.038, 4.964, 7.477], [6.476, 2.705, 9.588], [7.412, 5.016, 10.099], [6.551, 6.4, 9.801], [0.224, 9.252, 5.701], [7.583, 7.661, 9.768], [6.677, 8.81, 7.616], [8.576, 9.702, 14.833], [1.114, 0.074, 6.154], [10.056, 5.0, 5.846], [2.691, 8.866, 8.407], [0.391, 0.531, 7.522], [4.008, 7.578, 15.457], [2.652, 3.833, 11.566], [0.072, 7.45, 7.821], [1.223, 1.496, 5.373], [10.195, 5.825, 9.99], [1.175, 4.456, 11.708], [8.544, 4.627, 5.341], [3.374, 8.663, 9.851], [0.797, 4.043, 5.365], [3.14, 2.536, 12.45], [3.434, 2.932, 5.657], [7.32, 10.403, 10.055], [5.918, 7.465, 7.134], [4.088, 4.281, 7.756], [10.306, 6.548, 5.363], [5.267, 6.157, 13.646], [8.363, 1.619, 7.707], [0.286, 5.98, 8.502], [8.023, 2.426, 11.4], [2.669, 10.062, 6.207], [9.122, 4.93, 14.093], [9.507, 0.617, 8.329], [7.537, 9.067, 8.962], [5.611, 6.534, 8.427], [2.092, 7.518, 6.194], [8.942, 9.605, 8.434], [4.738, 3.371, 6.56], [6.784, 0.913, 14.027], [9.674, 1.078, 9.888], [7.131, 2.637, 8.097], [1.788, 3.089, 7.619], [9.302, 5.336, 12.485], [5.706, 2.26, 7.33], [6.842, 6.506, 6.198], [7.819, 3.996, 14.316], [4.81, 9.275, 9.932], [8.393, 0.881, 10.898], [5.156, 5.398, 12.22], [5.606, 6.467, 11.101], [3.606, 5.025, 12.079], [3.106, 7.663, 13.082], [8.692, 0.116, 12.288], [0.812, 7.042, 12.0], [2.265, 7.659, 11.732], [0.091, 5.647, 11.56], [1.808, 2.898, 5.981], [3.081, 8.616, 6.841], [4.045, 0.468, 14.347], [1.959, 9.083, 23.655], [9.507, 10.054, 19.961], [5.459, 9.081, 23.65], [10.382, 7.066, 18.771], [0.448, 8.522, 19.929], [8.849, 4.97, 19.942], [3.71, 2.683, 23.217], [1.929, 5.485, 20.091], [6.678, 3.038, 15.603], [8.764, 2.179, 19.364], [0.993, 7.767, 15.922], [3.712, 4.153, 21.826], [7.211, 4.152, 21.835], [6.997, 4.86, 18.99], [1.968, 6.64, 23.599], [5.809, 2.894, 19.464], [0.209, 4.156, 21.838], [7.209, 2.679, 23.221], [7.405, 1.585, 16.692], [5.356, 0.101, 20.044], [8.959, 6.639, 23.606], [3.635, 6.395, 19.357], [0.057, 1.293, 19.328], [10.474, 4.069, 14.46], [10.382, 0.629, 17.469], [1.68, 10.446, 19.976], [1.963, 3.831, 23.646], [7.213, 1.426, 21.635], [6.596, 8.42, 17.747], [3.718, 6.681, 21.64], [0.202, 1.43, 21.64], [1.173, 3.009, 19.252], [5.462, 5.27, 22.123], [0.207, 9.401, 21.841], [7.212, 6.679, 21.644], [6.615, 4.194, 17.127], [3.708, 9.401, 21.834], [8.957, 3.83, 23.654], [0.212, 4.887, 19.198], [3.761, 2.792, 19.582], [3.711, 7.932, 23.227], [3.563, 9.83, 19.092], [0.209, 7.934, 23.234], [8.959, 5.271, 22.13], [10.39, 4.981, 17.288], [5.46, 1.387, 23.587], [7.209, 7.931, 23.231], [3.708, 1.426, 21.635], [7.364, 10.146, 18.379], [7.211, 9.398, 21.836], [5.461, 6.637, 23.6], [8.69, 0.0, 16.721], [0.208, 2.683, 23.225], [5.416, 5.518, 20.02], [5.46, 0.015, 22.118], [0.211, 6.682, 21.649], [8.957, 9.082, 23.659], [1.958, 0.018, 22.123], [5.457, 3.829, 23.647], [9.887, 6.914, 16.684], [5.996, 9.502, 16.149], [3.654, 4.365, 18.509], [3.529, 1.287, 18.459], [1.958, 1.391, 23.591], [8.958, 0.018, 22.124], [6.991, 1.298, 19.474], [1.962, 5.272, 22.124], [7.213, 6.58, 18.113], [8.955, 1.388, 23.598], [1.848, 2.185, 14.886], [4.861, 8.139, 18.77], [4.902, 0.902, 9.653], [3.972, 4.863, 16.268], [0.341, 2.046, 12.334], [5.467, 8.796, 13.542], [1.58, 3.346, 16.867], [2.86, 6.495, 17.488], [9.36, 1.534, 14.607], [5.604, 10.175, 14.608], [2.905, 9.461, 17.243], [4.674, 3.098, 14.954], [1.332, 0.404, 11.694], [0.284, 2.423, 13.973], [3.468, 2.102, 14.154], [2.261, 9.186, 11.051], [8.655, 8.471, 17.068], [2.391, 8.121, 19.693], [2.617, 7.924, 16.524], [9.062, 6.225, 15.019]]}, "structure_after_r2SCAN": {"cell_angstrom": [10.5, 10.5, 29.0], "elements": "O Si O Si O O Si Si O Si O Si O O O O Si O O O O Si Si O O O Si O O O O O Si O O O O Si O O O O Si O O Si Si Si O O O Si O O Si O O O O O O Si Si O O O O O Si Si Si Si O O O O O Hf O Hf O Hf O O O O Hf O O O Hf O O O Hf Hf O O O O O Hf O O O Hf O O O O O Hf Hf Hf Hf Hf Hf O O Hf O O O O Hf Hf O Hf O O Hf O Hf O O O O Hf Hf Hf O O O O Ag Ag O O Ag O O Ge O O Ag Ge Ge O O O Ge O", "tags": "110001111000001110101000011001101010100010010100000011001001111111111100121211121111221212211211111221221222122112122122212212122222111122121211111111111111111111", "positions_angstrom": [[3.077, 7.179, 10.461], [7.064, 3.614, 10.862], [5.775, 4.204, 5.602], [0.482, 7.724, 6.246], [7.397, 4.171, 7.612], [2.857, 3.56, 9.978], [8.46, 0.497, 13.813], [4.401, 7.615, 13.955], [6.038, 4.056, 12.04], [7.151, 4.893, 6.165], [1.87, 5.605, 8.481], [2.647, 4.184, 8.491], [4.549, 8.046, 6.503], [10.038, 4.964, 7.477], [6.485, 2.71, 9.597], [7.415, 5.016, 10.088], [6.564, 6.403, 9.802], [0.224, 9.252, 5.701], [7.606, 7.652, 9.742], [6.677, 8.81, 7.616], [8.662, 9.832, 14.876], [1.114, 0.074, 6.154], [10.056, 5.0, 5.846], [2.691, 8.866, 8.407], [0.391, 0.531, 7.522], [3.966, 7.739, 15.514], [2.646, 3.916, 11.555], [0.072, 7.45, 7.821], [1.223, 1.496, 5.373], [10.172, 5.848, 9.969], [1.221, 4.642, 11.728], [8.544, 4.627, 5.341], [3.376, 8.697, 9.86], [0.797, 4.043, 5.365], [3.151, 2.63, 12.431], [3.434, 2.932, 5.657], [7.35, 10.394, 10.084], [5.918, 7.465, 7.134], [4.088, 4.281, 7.756], [10.306, 6.548, 5.363], [5.2, 6.204, 13.684], [8.363, 1.619, 7.707], [0.286, 5.98, 8.502], [8.033, 2.419, 11.403], [2.669, 10.062, 6.207], [9.092, 5.097, 14.042], [9.507, 0.617, 8.329], [7.537, 9.067, 8.962], [5.611, 6.534, 8.427], [2.092, 7.518, 6.194], [8.942, 9.605, 8.434], [4.738, 3.371, 6.56], [6.814, 0.882, 13.777], [9.696, 1.092, 9.875], [7.131, 2.637, 8.097], [1.788, 3.089, 7.619], [9.273, 5.408, 12.419], [5.706, 2.26, 7.33], [6.842, 6.506, 6.198], [7.774, 4.211, 14.318], [4.828, 9.282, 9.902], [8.441, 0.876, 10.91], [5.184, 5.448, 12.24], [5.661, 6.515, 11.129], [3.652, 5.078, 12.021], [3.0, 7.659, 13.145], [8.843, 0.119, 12.276], [0.736, 7.196, 11.932], [2.231, 7.744, 11.748], [0.075, 5.757, 11.536], [1.808, 2.898, 5.981], [3.081, 8.616, 6.841], [3.998, 0.567, 14.189], [1.471, 9.421, 23.71], [8.642, 10.7, 20.188], [4.971, 9.419, 23.706], [10.014, 7.476, 18.708], [0.028, 8.938, 19.854], [8.397, 5.323, 19.965], [3.222, 3.022, 23.272], [1.452, 5.814, 20.116], [6.593, 3.211, 15.536], [8.221, 2.575, 19.122], [0.872, 7.996, 15.9], [3.224, 4.491, 21.881], [6.723, 4.49, 21.89], [6.597, 4.924, 19.049], [1.48, 6.978, 23.655], [5.581, 3.019, 19.398], [-0.279, 4.494, 21.894], [6.72, 3.017, 23.277], [7.31, 1.656, 16.416], [4.827, 0.509, 20.079], [8.47, 6.977, 23.662], [3.241, 6.578, 19.439], [-0.492, 1.675, 19.402], [10.439, 4.238, 14.442], [9.909, 0.312, 17.876], [1.156, 10.777, 20.026], [1.475, 4.17, 23.702], [6.725, 1.765, 21.691], [6.058, 8.475, 17.662], [3.229, 7.019, 21.696], [-0.287, 1.768, 21.696], [0.418, 3.384, 19.084], [4.974, 5.608, 22.178], [-0.281, 9.74, 21.896], [6.724, 7.018, 21.7], [6.393, 4.25, 17.12], [3.22, 9.739, 21.89], [8.469, 4.169, 23.71], [-0.26, 5.302, 19.167], [3.632, 2.86, 19.706], [3.222, 8.27, 23.283], [3.123, 10.073, 19.12], [-0.279, 8.273, 23.29], [8.471, 5.61, 22.186], [10.013, 5.362, 17.237], [4.972, 1.726, 23.642], [6.721, 8.27, 23.286], [3.22, 1.764, 21.69], [6.832, 10.217, 18.367], [6.723, 9.737, 21.892], [4.972, 6.975, 23.656], [8.273, -0.053, 16.781], [-0.28, 3.022, 23.28], [4.975, 5.645, 20.097], [4.972, 0.353, 22.173], [-0.277, 7.02, 21.704], [8.469, 9.421, 23.714], [1.47, 0.357, 22.179], [4.968, 4.167, 23.703], [9.667, 7.198, 16.543], [5.946, 9.709, 15.996], [3.172, 4.46, 18.721], [2.965, 1.544, 18.518], [1.469, 1.73, 23.647], [8.469, 0.357, 22.18], [6.76, 1.302, 19.597], [1.474, 5.61, 22.18], [6.435, 6.632, 18.105], [8.467, 1.726, 23.653], [1.804, 2.365, 14.876], [4.432, 8.406, 18.921], [4.978, 0.912, 9.914], [4.051, 4.902, 16.602], [0.452, 2.256, 12.241], [5.37, 8.817, 13.47], [1.542, 3.564, 16.994], [2.687, 6.679, 17.508], [9.354, 1.716, 14.424], [5.563, 10.28, 14.415], [2.754, 9.648, 17.212], [4.618, 3.19, 14.938], [1.402, 0.541, 11.666], [0.276, 2.609, 13.886], [3.411, 2.21, 14.136], [2.313, 9.274, 11.076], [8.117, 8.415, 17.033], [1.9, 8.425, 19.698], [2.485, 8.092, 16.501], [9.024, 6.482, 14.828]]}, "run_times": ["melt and quench of 2 cells with the learned potential PET-MAD, 64 runs (162 atoms): 2,078 to 6,622 s each on 4 vCPUs (AMD EPYC, Intel Xeon).", "r²SCAN relaxation, 127 runs (162 atoms): 109 to 910 s each on 16 vCPUs (AMD EPYC, Intel Xeon).", "HSE06 single point, 3 runs (162 atoms): 580 to 706 s each on 16 vCPUs (AMD EPYC)."]}